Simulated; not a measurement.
{"formula": "Cu6Au5Si", "space_group": "Immm", "property": "optical response and colour of a metal", "method": {"name": "r²SCAN", "program": "dft", "known_error": "In our tests on 21 metals, its reflectance near 633 nm missed the measured one by 4 percentage points in the median, but by 19 to 28 in copper, TiN and AuAl₂, and in an earlier test by 38 in VN."}, "notes": ["The spectrum is that of independent particles, without local fields or spin–orbit coupling. The free electrons' damping isn't calculated, but taken as 0.1 eV. The transitions between bands are smeared by 0.1 eV, and their lifetimes, which would smooth peaks and dips, are left out.", "A reflectance is a flat surface's at normal incidence, and the colour is that of its mirror reflection in daylight. They and ε are means over polarisations. The film is free-standing and has that mean ε, and the sunlight is AM1.5G. The sphere is far smaller than the wavelength, and a value for a range is a mean over photon energy.", "r²SCAN puts the filled d bands of Cu and Au too high, so any transitions from them begin too low, in a true metal by some tenths of an eV.", "The lowest plasmon is taken as the first energy at which ε₁ rises through zero with an ε₂ under 2, or under 5 if that zero is sharp."], "structure": {"cell": {"a": 4.305, "b": 6.145, "c": 12.867}, "sites": [["Cu", "4g", 0, 0.2921, 0], ["Cu", "8l", 0, 0.2239, 0.3471], ["Au", "2b", 0, 0.5, 0.5], ["Au", "4i", 0, 0, 0.1589], ["Au", "4j", 0.5, 0, 0.3106], ["Si", "2c", 0.5, 0.5, 0]], "relaxed_in": "r²SCAN", "starting_structure": "a calculated one from the Alexandria database"}, "values": {"unscreened_plasma_energy_of_free_electrons_eV": 6.12, "least_unscreened_plasma_energy_over_polarisations_eV": 5.28, "polarisation_of_plasmon_and_onset": "along a", "lowest_plasmon_eV": null, "interband_onset_eV": null, "reflectance_percent": {"450 nm": 56, "550 nm": 64, "633 nm": 74, "650 nm": 76}, "permittivity_at_633_nm": {"ε1": -13, "ε2": 9.5}, "interband_ε2": {"0.5 eV": 151, "0.75 eV": 66, "1 eV": 36, "1.25 eV": 22, "1.5 eV": 14, "2 eV": 8.9, "3 eV": 7.7, "5 eV": 5.7}, "plasmonic_quality_−ε1/ε2_at_633_nm": 1.4, "colour_CIELAB": {"L*": 84, "a*": 4, "b*": 8, "C*": 9}, "sunlight_absorbed_by_an_opaque_piece_percent": 25, "daylight_through_a_10_nm_film_percent": 37, "width_of_hyperbolic_range_eV": 0.0, "absorption_of_a_small_sphere_in_water_um2_per_um3": {"400 to 700 nm": 25, "700 to 1350 nm": 2.4}, "mean_interband_ε2_from_800_to_2500_nm": 48}, "ground_state": {"method": "r²SCAN", "program": "dft", "energy_above_hull_meV_per_atom": 34, "magnetic_order": "none"}, "notes_on_the_results": {"notes": ["The free electrons' plasma energy is 6.12 eV (6.6 along a, 6.4 along b and 5.3 along c). The plasmon is given for light polarised along a, where the crystal conducts best. That polarisation's ε₁ first rises through zero at 6.11 eV, but with an ε₂ of 4.4 that is too damped to count as a plasmon. With such a loss a zero counts only if its width is under a fifth of its energy, and this one's width is more than that energy. That polarisation has no plasmon up to 22 eV.", "For light polarised along a, the ε₂ of the transitions between bands is already over 1 at 0.3 eV, the lowest energy that is looked at, so no onset is given.", "At 633 nm, by axis, ε is −10 + 9.4i along a, −12 + 8.9i along b and −16 + 10i along c. Depending on the polarisation, it reflects 69% along a, 75% along b and 79% along c, a contrast of 10 points.", "The absorption of a small sphere of it in water has no strong, clear peak between 0.5 and 5 eV, but rises to 76 μm² per μm³ by 5 eV. The sphere's plasmon needs ε₁ near −3.5 and a small ε₂.", "From 6.11 eV to 7.57 eV, ε₁ is negative for one polarisation and positive for another. But to count as hyperbolic it has to be larger in size than ε₂ in both, and no such range is 0.05 eV wide. Within that stretch it comes nearest at 6.76 eV, where ε is 0.31 + 4.6i along a, −0.30 + 4.8i along b and −0.32 + 4.6i along c."]}, "run_times": {"this_property": ["r²SCAN single point with independent-particle optics (12 atoms, 360 k-points, 53 empty bands, k·p interpolation between the k-points): 36 min on 4 vCPUs (AMD EPYC 9R45)."]}}